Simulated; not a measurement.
{"formula": "Ca2Au3GaGe4", "space_group": "P-4m2", "property": "Mössbauer parameters", "of": {"nucleus": "197Au"}, "method": {"name": "r²SCAN", "program": "dft", "known_error": "Those of linear gold(I) were 11 to 38% too small, and those of square-planar gold(III) up to 1.9 mm/s off, most of all where the measured one is near zero."}, "notes": ["Spin–orbit coupling is left out, which can move the gradients at and beside Au. In our tests it moved some heavy elements' by next to nothing, and Bi's in Bi₂Se₃ by over half.", "The line was fitted to shifts from −1.47 to +2.45 mm/s, so one outside that range may be further off."], "values": {"sites": {"Au1": {"isomer_shift_mm_per_s": null, "quadrupole_splitting_mm_per_s": -1.37, "Vzz_1e21_V_per_m2": -12.9, "asymmetry": 0, "Vzz_axis": "along c"}, "Au2": {"isomer_shift_mm_per_s": null, "quadrupole_splitting_mm_per_s": -1.65, "Vzz_1e21_V_per_m2": -15.5, "asymmetry": 0.15, "Vzz_axis": "along c (towards a neighbouring Ge)"}}}, "structure": {"cell": {"a": 4.244, "c": 11.27}, "sites": [["Ca", "2g", 0, 0.5, 0.2471], ["Au", "1a", 0, 0, 0], ["Au", "2g", 0, 0.5, 0.6428], ["Ga", "1b", 0.5, 0.5, 0], ["Ge", "1c", 0.5, 0.5, 0.5], ["Ge", "1d", 0, 0, 0.5], ["Ge", "2g", 0, 0.5, 0.8626]], "relaxed_in": "r²SCAN", "starting_structure": "a calculated one from the Alexandria database"}, "ground_state": {"method": "r²SCAN", "program": "dft", "energy_above_hull_meV_per_atom": 76, "magnetic_order": "none"}, "notes_on_the_results": {"notes": ["The parameters are for atoms at rest. Velocities are for the γ ray of 77.3 keV. The splitting has the sign of eQVzz, for the ground level's tabulated quadrupole moment Q of +547 mb (Stone, IAEA, INDC(NDS)-0833, 2021). A site's number counts its element's sites in the structure's order.", "At Au1 the isomer shift comes out as +2.33 mm/s.", "At Au2 the isomer shift comes out as +3.36 mm/s.", "By Löwdin's projections in the DFT code, Au1's d orbitals hold 9.60 electrons, and dxy + dx²−y² − (dxz + dyz)/2 − dz² is +0.02, with z along the axis of Vzz; Au2's d orbitals hold 9.56 electrons, and dxy + dx²−y² − (dxz + dyz)/2 − dz² is +0.03, with z along the axis of Vzz. These counts move charge from anions to cations, so they compare only between sites with like neighbours, and to about 0.03 electron. A positive imbalance makes Vzz more positive, but uneven p orbitals, which aren't counted, often outweigh it.", "The isomer shift is against a source in Pt, from the density at the nucleus by a straight line that is fitted to the measured shifts of 12 sites. It misses those by nearly a fifth of their range, so the shift isn't given as a value."]}, "run_times": {"this_property": ["r²SCAN single point with electric field gradients (10 atoms, 1,960 k-points): 2.7 min on 4 vCPUs (Intel Xeon).", "r²SCAN single point with electric field gradients on a coarser k-mesh as a check (10 atoms, 968 k-points): 37 s on 4 vCPUs (Intel Xeon).", "r²SCAN single point (10 atoms, 432 k-points): 61 s on 4 vCPUs (Intel Xeon).", "Together these used 17 vCPU-minutes."]}}